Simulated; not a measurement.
{"material": "amorphous Zr₇₆Al₂₄ oxide", "nominal_atomic_percent": {"Al": 8.33, "O": 65.28, "Zr": 26.39}, "how_its_cells_were_made": "The learned potential PET-MAD-S 1.6 cooled 6 melts of about 98 atoms (starting temperature 3400 to 4100 K) at 76 to 240 K/ps, with its pressure corrected to DFT's, to 45% of their starting temperature, and then to 300 K in a few ps. VASP, in r²SCAN+rVV10 without spin, then relaxed each glass's atoms and volume at 0 K. Springs kept the hot anions from pairing. So fast a quench leaves more disorder than a real glass has, and the composition may really crystallise or unmix.", "cell": "Number 4 of 6. One cell's values scatter about the glass's.", "atoms_in_the_cell": {"Al": 8, "O": 64, "Zr": 26}, "structure": {"method": "A learned potential's quench, last relaxed in r²SCAN+rVV10 by our DFT code.", "cubic_cell_side_angstrom": 10.59, "positions_angstrom": {"Al": [[1.31, 1.54, 5.67], [9.04, 7.73, 2.41], [7.33, 5.8, 0.78], [5.62, 7.58, 8.07], [5.63, 4.57, 6.39], [0.86, 9.18, 1.71], [10.3, 4.16, 5.83], [3.25, 0.81, 9.87]], "O": [[1.2, 8.33, 0.24], [0.14, 8.37, 3.14], [5.46, 1.26, 6.44], [3.43, 7.58, 1.44], [0.57, 0.77, 7.03], [1.26, 3.28, 5.47], [5.25, 8.14, 9.72], [9.91, 9.61, 8.29], [7.26, 4.85, 9.86], [0.49, 0.69, 4.33], [5.42, 8.95, 6.9], [0.03, 0.14, 1.45], [2.99, 1.21, 6.03], [6.08, 9.3, 1.49], [7.96, 7.51, 0.9], [9.84, 4.02, 0.08], [4.35, 3.61, 5.54], [0.33, 2.71, 1.79], [7.5, 0.11, 8.38], [2.7, 1.83, 0.8], [4.76, 0.64, 2.48], [2.6, 10.06, 8.72], [6.34, 2.1, 0.99], [3.79, 4.46, 2.64], [1.57, 4.87, 0.91], [8.22, 2.44, 9.4], [5.7, 5.99, 1.26], [8.78, 6.7, 3.82], [5.59, 7.33, 4.3], [4.15, 9.62, 4.37], [3.41, 4.39, 7.7], [9.56, 3.27, 7.19], [7.93, 8.61, 5.89], [1.19, 5.44, 3.57], [3.71, 10.01, 0.33], [5.89, 3.51, 7.76], [10.16, 6.53, 1.48], [10.35, 8.48, 5.89], [4.52, 3.81, 0.11], [7.38, 7.93, 8.55], [8.71, 0.62, 6.04], [8.08, 0.05, 0.52], [9.53, 3.96, 4.23], [6.6, 0.16, 4.4], [2.79, 6.3, 9.79], [4.81, 1.47, 9.19], [8.44, 1.8, 2.67], [2.94, 6.16, 5.38], [6.85, 4.65, 5.08], [8.51, 5.95, 6.85], [2.24, 9.92, 2.49], [2.98, 2.22, 3.55], [2.44, 2.16, 8.86], [2.16, 8.55, 5.7], [5.82, 2.58, 3.51], [0.85, 4.74, 8.83], [0.49, 5.76, 6.22], [9.46, 6.44, 9.32], [3.66, 7.49, 7.76], [0.97, 7.57, 8.29], [5.7, 6.3, 6.79], [8.42, 9.39, 3.0], [0.01, 1.6, 9.73], [8.1, 4.68, 2.01]], "Zr": [[3.85, 5.64, 0.96], [1.22, 9.45, 7.39], [7.31, 6.74, 5.17], [6.2, 2.95, 9.7], [7.62, 3.53, 3.56], [4.2, 7.95, 5.62], [1.45, 1.2, 2.54], [0.97, 7.15, 4.78], [7.11, 9.01, 10.33], [4.48, 2.62, 1.82], [10.34, 4.7, 2.28], [2.27, 5.9, 7.62], [9.22, 7.65, 7.66], [9.39, 9.87, 4.68], [4.6, 1.08, 4.61], [0.65, 6.41, 10.31], [9.03, 4.48, 8.8], [6.91, 0.39, 2.4], [3.96, 2.43, 7.48], [6.81, 10.37, 6.54], [3.18, 8.38, 9.82], [2.82, 4.29, 4.4], [1.28, 3.18, 10.2], [9.25, 1.7, 0.69], [9.32, 1.06, 8.04], [4.2, 9.22, 2.27]]}}, "density": {"method": "The volume that VASP's r²SCAN+rVV10 gave after the learned potential's quench.", "known_error": "It was 4% from the measured density (root mean square) in 45 oxide glasses and dense films.", "g_per_cm3": 5.05}, "thermal_conductivity": {"method": "Calculated by the harmonic theory of Allen and Feldman, in r²SCAN+rVV10 without spin, by our plane-wave PAW DFT code. That relaxed the cell's atoms again at its volume, to 0.003 eV/Å, and found its force constants by perturbation theory, at 500 eV and Γ. They were interpolated to 4×4×4 wavevectors, with the long-ranged forces of the Born charges. A mode's diffusivity sums its couplings to the others by the heat flux, and we gave that sum's delta function a Gaussian's standard deviation of 1.3 meV, which is four spacings of the lower half of the modes. The modes have Bose–Einstein statistics, and the structure is frozen at every temperature. Anharmonicity, the long free paths of sound waves, any electrons' heat and a film's interfaces are left out.", "known_error": "It usually reads low, and it failed its check on films. For about 55 bulk oxide glasses at room temperature, it gave a median 0.8 of the measured value, and 0.65 to 1.1 for eight in ten. About a quarter of those were measured as diffusivities, which we multiplied by our own heat capacities. For 19 oxide and nitride films the median was 0.8 too, but that range was 0.5 to 1.6, and it predicted the changes between one laboratory's films no better than assuming none. In–Zn and In–Ga–Zn oxides read 0.45 to 0.75, and no oxide of Hf or Zr could be checked. Other temperatures are nearly unchecked, and the cold values can be much lower still, as Si₃N₄'s was at 100 K.", "at_300_k_w_per_m_k": 1.04, "along_x_y_and_z_at_300_k_w_per_m_k": [1.04, 1.05, 1.02], "by_temperature_w_per_m_k": {"100 K": 0.467, "150 K": 0.684, "200 K": 0.842, "250 K": 0.955, "300 K": 1.04, "400 K": 1.14, "500 K": 1.19, "600 K": 1.22}}, "dielectric_response": {"method": "Perturbation theory in r²SCAN+rVV10 by our DFT code, on a shifted 2×2×2 mesh, with the ions' part from the harmonic modes at Γ. One soft mode can dominate that part in a cell.", "known_error": "These weren't themselves checked against measurements. In 356 oxide cells both constants were a median 2% above those of a method in VASP, whose static constant erred by about 25% against measured oxides. That one was 1.6 to 1.8 times too high for five of nine films with much La or Zr, and only 0.4 to 0.6 of the four highest measured constants, those of Nb₂O₅, SrTa₂O₆, LaLuO₃ and a bismuth borate.", "electronic_dielectric_constant": 4.33, "static_dielectric_constant": 22.0, "mean_born_charges_e": {"Al": 3.08, "O": -2.44, "Zr": 5.05}}, "notes_on_the_results": {"remarks": ["1 of the 6 melts showed Bragg peaks at first, and ended amorphous only when cooled again, faster."]}, "run_times": ["r²SCAN+rVV10 relaxation, perturbation theory with a field and Allen–Feldman sums in our DFT code (98 atoms): 418 s on 16 vCPUs (AMD EPYC)."]}